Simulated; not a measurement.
{"formula": "Hf4AuAlC2", "space_group": "P-6m2", "property": "Bader charges", "method": {"name": "r²SCAN, with Bader's analysis of the density", "program": "our DFT code", "known_error": "In our tests on over 100 crystals, our DFT code's and VASP's mean charges of an element differed by 0.01 e in the median, and by about 0.3 e at most, in perchlorates, where our DFT code's match a calculation with all the electrons."}, "notes": ["Sites are numbered by element in the order of the structure's list, and are given only where an element's atoms differ by 0.05 e or more.", "A Bader charge is not an oxidation state: in a salt it's usually smaller, and in an alloy it also counts how the atoms share the space.", "Our own script averages the atoms' charges, and gives any maximum of the density on a bond between two like atoms of a non-metal or metalloid to those atoms.", "Electrons between the atoms, as in an electride, count as an atom's unless the density has a maximum there.", "The values leave out spin–orbit coupling."], "values": {"mean_charges_e": {"Hf": 1.68, "Au": -1.35, "Al": -0.91, "C": -2.24}, "charges_of_unlike_sites_e": {"Hf1": 1.58, "Hf2": 1.79}, "mean_basin_volumes_Å3": {"Hf": 13.6, "Au": 25.4, "Al": 24.1, "C": 13.8}}, "structure": {"cell": {"a": 3.27, "c": 14.208}, "sites": [["Hf", "2g", 0, 0, 0.3365], ["Hf", "2h", "1/3", "2/3", 0.1581], ["Au", "1a", 0, 0, 0], ["Al", "1d", "1/3", "2/3", 0.5], ["C", "2i", "2/3", "1/3", 0.2482]], "relaxed_in": "r²SCAN", "starting_structure": "a calculated one from the Open Quantum Materials Database"}, "ground_state": {"method": "r²SCAN", "program": "our DFT code", "energy_above_hull_meV_per_atom": 65, "magnetic_order": "none"}, "run_times": {"this_property": ["Our DFT code, r²SCAN single point with Bader charges (8 atoms, 900 k-points): 47 s on 4 vCPUs (AMD EPYC)."]}}